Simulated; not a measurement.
{"material": "amorphous SiO₂/largely crystalline HfO₂ with an oxide layer of 75% Ti and 25% Eu", "family": "dipole layers between amorphous silica and largely crystalline hafnia", "design": {"dopant": "Eu", "codopant": "Ti", "share": 75}, "added_cations_1e14_per_cm2": {"Eu": 1.81, "Ti": 5.44}, "method": "Learned potentials made this structure. NEP89 quenched the two films, and PET-MAD relaxed them, and then, with every mass set to 25 u, melted the middle of the stack at 5000 K, held it at 3200 K for 4.5 ps, cooled it to 1400 K in 9 ps and then to 100 K, and relaxed it. r²SCAN in VASP at 420 eV (PAW, Γ point, dipole correction) then relaxed it for up to 12 steps, towards 0.12 eV/Å. Atoms tagged 0 stayed where the potentials put them, and those tagged 2 moved as one body. A threshold shift is the vacuum step of a blank, which is the same stack with a layer of HfO₂, less this stack's. The learned potential is poor for open 4f shells, so it melted Y in place of Eu, and only the DFT relaxation tells the two apart. There Eu is trivalent, with its 4f electrons held in the core, so their levels are left out of the gap. Our DFT code has no PAW file of Eu, Gd or Yb with 4f in the core, so VASP calculated these cells. The undoped ones are our DFT code's.", "check_against_measurements": "This method missed its check: for six elements, differences between mean shifts were 0.32 V off, where 0.25 was allowed and predicting no change gives 0.44. That supports a large change's direction, and not its size. The other quantities are unchecked. No measured shift was compared for Eu. Measured with Ti alone, in other stacks: about +0.25 V for 1 nm of its oxide (Maeng et al., Applied Physics Letters 96, 082905, 2010).", "limits": "There is no silicon channel, gate metal or fixed charge, and the layer was put at the interface by hand. The potentials have no explicit long-range electrostatics. PET-MAD's energies favour large dipoles more than r²SCAN's do, so it probably exaggerates differences between layers. The slab's free faces can set its gap. The melt's height is fixed by an assumed volume for each oxide, which the added thickness mostly repeats.", "note": "This is one small glass. Its step scatters from glass to glass by 0.6 to 1.2 V, depending on the layer, so only the mean of many is a prediction. A state's shares are of its weight inside VASP's PAW spheres, and another division would give other shares.", "zero_of_the_shifts": "The blank only adds HfO₂ to HfO₂, which should shift nothing, yet its vacuum step lies 0.26 ± 0.05 V from that of the stack with no layer, for an unknown cause. So the zero of these shifts is unsure by about that much, and those from the blank were mostly more negative than the measured ones. This layer's mean shift is negative from the blank and positive from the stack with no layer, so the calculation doesn't show which way it moves a threshold.", "threshold_shift_of_all_cells_V": {"mean": -0.197, "standard_error": 0.057, "cells": 125, "mean_from_the_stack_with_no_layer": 0.061}, "r2SCAN": {"vacuum_step_hafnia_less_silica_eV": -0.845, "slab_gap_eV": 3.41, "highest_filled_state_shares": {"O": 0.9, "Si": 0.0, "Hf": 0.05, "Ti": 0.03, "Eu": 0.01}, "lowest_empty_state_shares": {"O": 0.07, "Si": 0.0, "Hf": 0.04, "Ti": 0.87, "Eu": 0.02}, "threshold_shift_V": -0.326, "largest_force_left_eV_per_angstrom": 0.347, "dopants": {"Eu": {"effective_coordination_number": 6.05, "oxygen_bond_angstrom": 2.312, "share_of_its_oxygens_on_Si": 0.07, "share_of_its_oxygens_on_Hf": 0.64}, "Ti": {"effective_coordination_number": 4.39, "oxygen_bond_angstrom": 1.882, "share_of_its_oxygens_on_Si": 0.0, "share_of_its_oxygens_on_Hf": 0.73}}, "Si_O_Si_bridges": 48, "oxygens_on_one_Si": 0, "O_O_bonds": 0}, "structure_from_the_learned_potentials": {"cell_angstrom": [10.5, 10.5, 29.0], "elements": "O O O O O Si Si O O O O O O O Si O O Si O O O Si Si Si Si O O Si O O O Si O Si O O O O O O O Si O O O Si O Si O O Si Si O O Si O Si O O Si Si O O O Si O Si O O Si O Si Hf Hf Hf Hf Hf O O O O Hf O O Hf O Hf Hf Hf O O O O Hf O Hf O O O O O O O O O O O O O O O Hf Hf O Hf O Hf O O O Hf O Hf O O O O Hf O Hf O Hf Hf Hf O O O O O O O O O Hf Ti O O Eu O O O O O O O Ti O Eu O Ti O O Ti Ti Ti O O", "tags": "11101111001111100001111010001011000001101101100001000001001011000110000121212121212221212211122211122221221121121221221211112211111121221221221111111111111111111111111", "positions_angstrom": [[2.867, 8.637, 12.579], [2.319, 7.541, 10.29], [2.165, 4.548, 9.984], [6.349, 4.383, 5.721], [7.077, 8.93, 9.331], [3.107, 7.226, 11.67], [1.817, 4.493, 11.562], [4.683, 7.192, 11.351], [3.03, 7.819, 6.073], [0.044, 4.913, 8.451], [10.328, 0.288, 9.914], [8.013, 3.56, 12.045], [8.594, 9.846, 11.626], [6.048, 5.071, 11.462], [2.393, 10.11, 11.915], [4.617, 9.996, 6.241], [5.6, 1.878, 5.727], [1.66, 4.864, 8.507], [2.139, 3.711, 7.475], [2.303, 5.914, 12.196], [7.382, 7.451, 11.42], [6.51, 3.532, 11.435], [2.457, 8.826, 9.331], [7.954, 4.515, 5.985], [6.101, 6.56, 10.882], [3.749, 8.804, 8.422], [10.024, 2.492, 7.407], [2.183, 3.877, 5.854], [6.501, 2.922, 9.921], [4.959, 3.397, 7.8], [0.817, 10.193, 12.272], [9.479, 3.2, 11.438], [3.728, 3.622, 5.424], [8.817, 10.15, 6.121], [9.662, 0.844, 5.389], [1.021, 2.878, 5.259], [1.15, 9.013, 8.42], [2.972, 6.501, 16.389], [6.27, 6.492, 9.262], [2.187, 6.271, 7.912], [0.233, 4.187, 11.812], [3.904, 2.215, 11.708], [5.723, 0.973, 8.2], [9.521, 8.333, 9.802], [2.618, 10.084, 10.327], [6.803, 7.678, 8.272], [1.872, 5.429, 5.446], [10.202, 9.527, 8.904], [5.679, 7.827, 7.103], [3.354, 0.826, 12.393], [5.149, 3.364, 6.172], [10.038, 2.383, 5.779], [9.385, 9.998, 7.622], [8.171, 4.303, 7.6], [5.798, 0.552, 6.618], [4.073, 2.107, 10.074], [9.48, 3.697, 8.348], [8.848, 3.365, 5.239], [9.795, 1.739, 12.021], [4.233, 8.568, 6.908], [8.119, 8.653, 10.594], [9.278, 3.152, 9.837], [7.244, 10.468, 6.238], [8.555, 5.945, 5.468], [9.135, 7.288, 6.188], [9.698, 6.428, 16.331], [5.294, 2.336, 8.994], [8.223, 7.359, 7.547], [0.26, 7.228, 6.365], [1.817, 6.752, 6.401], [8.934, 8.699, 5.386], [9.981, 0.24, 11.504], [0.997, 1.353, 23.325], [5.24, 4.604, 19.739], [3.592, 3.104, 22.24], [0.15, 8.335, 19.671], [8.84, 6.603, 22.217], [1.364, 4.957, 17.839], [2.475, 4.852, 21.945], [7.09, 6.912, 16.361], [7.72, 4.854, 21.932], [2.783, 3.235, 18.131], [4.962, 3.108, 23.714], [7.404, 10.098, 23.75], [6.256, 1.352, 23.336], [1.715, 8.382, 18.216], [3.592, 6.605, 22.237], [5.216, 6.849, 16.051], [8.838, 10.103, 22.216], [2.149, 3.101, 23.761], [6.761, 5.345, 18.706], [1.274, 6.53, 19.892], [3.754, 3.068, 20.1], [6.257, 4.853, 23.334], [10.207, 3.103, 23.692], [1.001, 4.851, 23.327], [5.216, 2.791, 17.885], [6.341, 2.902, 20.038], [1.067, 2.904, 19.262], [5.002, 1.36, 21.755], [5.002, 8.354, 21.753], [7.406, 6.603, 23.748], [2.147, 6.604, 23.754], [4.116, 6.696, 20.13], [7.721, 8.353, 21.929], [10.249, 1.357, 21.735], [0.577, 0.337, 17.354], [9.718, 0.703, 14.946], [10.25, 8.357, 21.737], [4.938, 1.304, 15.292], [4.996, 8.691, 15.189], [6.258, 8.351, 23.332], [8.268, 6.666, 17.921], [7.405, 3.104, 23.75], [1.001, 8.354, 23.325], [3.873, 4.922, 18.317], [3.59, 10.106, 22.236], [4.961, 10.106, 23.708], [3.015, 9.885, 16.392], [2.146, 10.104, 23.758], [5.221, 8.544, 19.641], [7.05, 8.095, 18.895], [5.006, 1.284, 19.559], [1.122, 10.261, 19.792], [10.208, 6.604, 23.691], [4.961, 6.605, 23.713], [9.118, 10.064, 20.068], [2.777, 6.626, 18.464], [9.44, 8.537, 17.982], [9.996, 9.564, 16.105], [9.827, 3.207, 16.158], [0.061, 4.815, 19.643], [8.838, 3.104, 22.217], [10.277, 1.342, 19.598], [2.474, 1.356, 21.942], [10.249, 4.852, 21.739], [9.246, 6.648, 19.981], [2.476, 8.357, 21.944], [5.0, 4.858, 21.754], [3.843, 10.005, 20.031], [10.205, 10.109, 23.69], [7.72, 1.353, 21.939], [0.58, 8.557, 14.914], [7.74, 9.943, 18.478], [8.804, 1.698, 16.093], [7.183, 2.656, 16.124], [4.543, 7.731, 17.862], [7.679, 3.333, 18.384], [9.195, 3.134, 20.137], [8.036, 10.164, 16.463], [8.768, 1.397, 18.152], [1.296, 5.017, 14.921], [5.638, 10.431, 17.804], [9.287, 4.826, 18.122], [5.178, 4.771, 15.619], [2.115, 10.255, 18.12], [3.891, 6.411, 14.192], [2.616, 8.207, 14.901], [3.18, 3.331, 16.131], [0.073, 4.918, 16.352], [3.199, 1.25, 18.296], [6.417, 10.342, 20.039], [3.08, 5.053, 15.172], [5.285, 2.959, 16.074], [4.807, 10.241, 16.169], [2.788, 3.327, 12.151], [5.38, 2.669, 12.262]]}, "structure_after_r2SCAN": {"cell_angstrom": [10.5, 10.5, 29.0], "elements": "O O O O O Si Si O O O O O O O Si O O Si O O O Si Si Si Si O O Si O O O Si O Si O O O O O O O Si O O O Si O Si O O Si Si O O Si O Si O O Si Si O O O Si O Si O O Si O Si Hf Hf Hf Hf Hf O O O O Hf O O Hf O Hf Hf Hf O O O O Hf O Hf O O O O O O O O O O O O O O O Hf Hf O Hf O Hf O O O Hf O Hf O O O O Hf O Hf O Hf Hf Hf O O O O O O O O O Hf Ti O O Eu O O O O O O O Ti O Eu O Ti O O Ti Ti Ti O O", "tags": "11101111001111100001111010001011000001101101100001000001001011000110000121212121212221212211122211122221221121121221221211112211111121221221221111111111111111111111111", "positions_angstrom": [[2.938, 8.672, 12.606], [2.344, 7.564, 10.351], [2.156, 4.562, 9.987], [6.349, 4.383, 5.721], [7.069, 8.94, 9.32], [3.126, 7.223, 11.754], [1.819, 4.497, 11.573], [4.69, 7.181, 11.359], [3.03, 7.819, 6.073], [0.044, 4.913, 8.451], [10.332, 0.298, 9.898], [8.013, 3.526, 12.072], [8.582, 9.874, 11.602], [6.089, 5.069, 11.454], [2.39, 10.102, 11.926], [4.617, 9.996, 6.241], [5.6, 1.878, 5.727], [1.66, 4.864, 8.507], [2.139, 3.711, 7.475], [2.301, 5.905, 12.222], [7.373, 7.473, 11.418], [6.515, 3.52, 11.445], [2.46, 8.822, 9.351], [7.954, 4.515, 5.985], [6.104, 6.561, 10.888], [3.749, 8.804, 8.422], [10.024, 2.492, 7.407], [2.183, 3.877, 5.854], [6.503, 2.908, 9.931], [4.959, 3.397, 7.8], [0.804, 10.16, 12.255], [9.479, 3.2, 11.444], [3.728, 3.622, 5.424], [8.817, 10.15, 6.121], [9.662, 0.844, 5.389], [1.021, 2.878, 5.259], [1.15, 9.013, 8.42], [3.816, 7.061, 16.64], [6.276, 6.497, 9.267], [2.187, 6.271, 7.912], [0.227, 4.194, 11.815], [3.897, 2.218, 11.712], [5.723, 0.973, 8.2], [9.51, 8.341, 9.802], [2.616, 10.094, 10.336], [6.803, 7.678, 8.272], [1.872, 5.429, 5.446], [10.202, 9.527, 8.904], [5.679, 7.827, 7.103], [3.359, 0.823, 12.408], [5.149, 3.364, 6.172], [10.038, 2.383, 5.779], [9.385, 9.998, 7.622], [8.171, 4.303, 7.6], [5.798, 0.552, 6.618], [4.079, 2.095, 10.079], [9.48, 3.697, 8.348], [8.848, 3.365, 5.239], [9.812, 1.736, 12.016], [4.233, 8.568, 6.908], [8.107, 8.668, 10.589], [9.27, 3.162, 9.841], [7.244, 10.468, 6.238], [8.555, 5.945, 5.468], [9.135, 7.288, 6.188], [10.51, 6.997, 16.778], [5.294, 2.334, 9.001], [8.223, 7.359, 7.547], [0.26, 7.228, 6.365], [1.817, 6.752, 6.401], [8.934, 8.699, 5.386], [9.986, 0.242, 11.485], [1.851, 1.902, 23.688], [6.045, 5.19, 20.096], [4.446, 3.652, 22.603], [0.992, 8.881, 20.059], [9.694, 7.152, 22.58], [2.206, 5.484, 18.224], [3.329, 5.4, 22.307], [7.952, 7.595, 16.808], [8.574, 5.402, 22.295], [3.625, 3.757, 18.486], [5.817, 3.656, 24.076], [8.259, 10.646, 24.113], [7.111, 1.9, 23.699], [2.557, 8.905, 18.63], [4.447, 7.153, 22.6], [6.108, 7.268, 16.642], [9.692, 10.651, 22.579], [3.003, 3.649, 24.124], [7.51, 5.931, 18.966], [2.094, 7.049, 20.247], [4.587, 3.657, 20.447], [7.111, 5.401, 23.696], [11.061, 3.651, 24.055], [1.855, 5.399, 23.69], [6.012, 3.236, 18.171], [7.142, 3.497, 20.334], [1.89, 3.424, 19.594], [5.856, 1.908, 22.118], [5.856, 8.902, 22.116], [8.26, 7.152, 24.111], [3.002, 7.152, 24.116], [4.904, 7.224, 20.493], [8.575, 8.901, 22.292], [11.103, 1.905, 22.098], [1.409, 0.836, 17.682], [10.539, 1.212, 15.312], [11.104, 8.906, 22.1], [5.737, 1.689, 15.653], [5.781, 8.952, 15.556], [7.113, 8.899, 23.695], [9.108, 7.248, 18.371], [8.259, 3.653, 24.113], [1.855, 8.903, 23.687], [4.721, 5.464, 18.617], [4.444, 10.655, 22.599], [5.815, 10.655, 24.071], [3.885, 10.344, 16.779], [3.0, 10.652, 24.12], [6.041, 9.108, 20.017], [7.884, 8.64, 19.366], [5.834, 1.843, 19.927], [1.943, 10.807, 20.145], [11.062, 7.153, 24.054], [5.815, 7.153, 24.076], [9.959, 10.606, 20.462], [3.572, 7.143, 18.798], [10.266, 9.104, 18.375], [10.83, 10.071, 16.468], [10.439, 3.719, 16.742], [0.926, 5.326, 20.04], [9.692, 3.652, 22.58], [11.097, 1.876, 19.98], [3.328, 1.904, 22.305], [11.104, 5.4, 22.102], [10.077, 7.232, 20.388], [3.33, 8.905, 22.306], [5.854, 5.406, 22.117], [4.7, 10.566, 20.438], [11.059, 10.657, 24.053], [8.575, 1.901, 22.301], [1.434, 9.133, 15.262], [8.569, 10.482, 18.879], [9.521, 2.13, 16.453], [7.904, 3.101, 16.378], [5.373, 8.207, 18.284], [8.521, 3.877, 18.644], [10.042, 3.665, 20.507], [8.852, 10.709, 16.844], [9.567, 1.867, 18.555], [1.974, 5.328, 15.432], [6.434, 10.808, 18.192], [10.111, 5.433, 18.594], [5.893, 5.343, 15.881], [2.949, 10.783, 18.467], [4.067, 6.62, 14.091], [3.473, 8.654, 15.02], [4.013, 3.764, 16.492], [0.797, 5.406, 16.818], [4.016, 1.784, 18.708], [7.263, 10.947, 20.383], [3.795, 5.541, 15.492], [6.002, 3.415, 16.358], [5.659, 10.6, 16.524], [2.765, 3.303, 12.116], [5.369, 2.68, 12.274]]}, "run_times": ["melt and quench of 2 cells with the learned potential PET-MAD, 64 runs (167 atoms): 2,162 to 5,588 s each on 4 vCPUs (AMD EPYC, Intel Xeon).", "r²SCAN relaxation in VASP, 128 runs (167 atoms): 905 to 18,581 s each on 16 vCPUs (AMD EPYC, Intel Xeon).", "HSE06 single point in VASP, 4 runs (167 atoms): 1,545 to 2,309 s each on 16 vCPUs (AMD EPYC)."]}